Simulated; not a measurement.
{"formula": "MgZn3Se4", "space_group": "P-43m", "property": "vacancy", "of": {"defect": "Zn vacancy", "charge": 0}, "method": {"name": "r²SCAN supercell, relaxed in a fixed cell", "program": "dft", "known_error": "In 25 pure metals the vacancy's energy was 0.3 eV from the measured one on average and up to 1.1 eV off, and five vacancies other than O's in compounds with a gap were 0.2 to 1.1 eV too low; no alloy or metallic compound was checked, and of magnetic compounds only two oxides, whose O vacancies were 0.3 and 0.9 eV too high."}, "notes": ["It is in a supercell of 64 atoms that repeats every 11.5 Å.", "In the compound the chemical potential of Zn is at most its element's, and wherever it is lower, the vacancy costs less by as much.", "A hybrid might put the form with bonded anions lowest, since a functional without exact exchange favours holes that are spread out. HSE with 34.5% exact exchange and spin–orbit coupling puts the Te–Te pair of CdTe's Cd vacancy 0.52 eV under the tetrahedral form (Kavanagh et al., arXiv:2103.00984).", "Only the neutral defect was calculated, though in a crystal with a gap a charged one may cost less.", "The remaining notes are on the crystal's structure and ground state.", "The gap in r²SCAN is typically 20 to 30% too narrow, by our tests."], "caution": "Some of these results are doubtful; see the notes after them.", "values": {"formation_energy_with_its_atom_put_in_its_element_eV": 4.03, "the_same_with_no_atom_moved_eV": 4.13, "element_as": "hcp Zn (space group P6_3/mmc)", "change_of_net_moment_muB": null}, "structure": {"cell": {"a": 5.738}, "sites": [["Mg", "1a", 0, 0, 0], ["Zn", "3c", 0, 0.5, 0.5], ["Se", "4e", 0.2562, 0.2562, 0.2562]], "relaxed_in": "r²SCAN", "starting_structure": "an ordered model of a disordered alloy, made by putting other elements into a structure from the Materials Project or the Crystallography Open Database and relaxing it with the learned potential PET-OMat"}, "ground_state": {"method": "r²SCAN", "program": "dft", "energy_above_hull_meV_per_atom": 14, "magnetic_order": "none"}, "notes_on_the_results": {"notes": ["The energy with no atom moved is rough, since it adds the gain by relaxing as found on the relaxation's coarser k-points.", "Relaxing moves the nearest atoms: 4 Se by 0.06 Å inwards.", "It has a moment of 1.78 μB. This cell's electrons don't divide between the spins in whole numbers, as a lone defect's would, so its moment is unsure. The crystal's gap in r²SCAN is 2.13 eV, and the vacancy leaves 2.0 empty states about 0.1 eV above the valence band.", "The final run's finer k-points raised the vacancy's energy by 0.09 eV, which is included. A learned potential (PET-OMat) gave DFT its first guess, and found no other low minimum by pushing the atoms around this vacancy. Two further starting structures for DFT had a new bond between two of the vacancy's anions. Those gave no clearly lower form. Also relaxed: the same site from a starting structure with bonded anions, 0.17 eV higher (its largest move is Se's 0.83 Å and its shortest new contact is Se–Se at 2.42 Å); the same site from a starting structure with bonded anions, 0.51 eV higher (its largest move is Se's 0.74 Å and its shortest new contact is Se–Se at 2.49 Å)."]}, "run_times": {"this_property": ["The learned potential PET-OMat, relaxations of a supercell with a vacancy (63 atoms, 1 defect position): 26 s on 16 vCPUs (Intel Xeon).", "r²SCAN relaxation in a fixed cell, 5 runs (4 k-points): from 25 s (64 atoms, 4 steps) to 54 s (63 atoms, 8 steps) on 16 vCPUs (AMD EPYC), summing to 3.2 min.", "r²SCAN single point, 10 runs (63 atoms, spin-polarised): from 26 s (4 k-points) to 83 s (3×3×3 k-mesh) on 16 vCPUs (AMD EPYC), summing to 7.5 min.", "r²SCAN single point, 2 runs (8 atoms): 4 s (32 k-points) and 9 s (6×6×6 k-mesh) on 4 vCPUs (AMD EPYC).", "Together these used 3.0 vCPU-hours.", "Its runs, timed or not, include those on the perfect crystal, but not any shared ones behind its element's energy."]}}